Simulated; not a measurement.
{"formula": "Mn5Ge2", "space_group": "Ibam", "property": "surface energy and work function", "of": {"face": "(0 2 1)", "termination": "Mn, with Mn at 0.08 Å and MnGe2 at 0.23 Å beneath it as cut"}, "method": {"name": "r²SCAN on a slab", "program": "dft", "known_error": "In our r²SCAN tests on four faces of Fe and Ni, work functions were 0.25 to 1.0 eV too low, and Fe's mean surface energy matched measurement; other magnets' are untested."}, "notes": ["Those differ slightly, which adds to the error of any difference between the runs, and can by itself fail a check.", "The slab was started in the crystal's magnetic order, and no other was tried at the face.", "The surface stress is rough: in our test on one face of a metal, it went from 0.8 to 1.9 N/m with the mesh and the thickness.", "The moments are sizes, for each element's outermost atoms, however deep those lie. Each is within a sphere whose radius is about 0.4 of its atom's shortest bond, so a change in that bond at the face changes the value by that alone.", "The cut breaks 23.7 Mn–Ge (2.58 to 2.72 Å) and 23.7 Mn–Mn (2.66 to 3.27 Å) bonds per nm², for the two new faces together.", "The slab is bare and stoichiometric. A learned potential (PET-OMat) chose its cut and starting positions, from which r²SCAN relaxed it, with its middle held. A reconstruction may have been missed, and no other thickness was tried.", "The remaining notes are on the crystal's structure and ground state.", "r²SCAN can give a metal moments that are too large, or that the real one lacks, and can choose the wrong order.", "r²SCAN's large moments on Mn made several metals' volumes over 5% too large in our tests."], "caution": "The crystal's structure or ground state is in some doubt; see the notes after the results.", "structure": {"cell": {"a": 6.263, "b": 12.102, "c": 5.381}, "sites": [["Mn", "4a", 0, 0, 0.25], ["Mn", "8g", 0, 0.2314, 0.25], ["Mn", "8j", 0.1833, 0.4038, 0], ["Ge", "8j", 0.2244, 0.6185, 0]], "relaxed_in": "r²SCAN", "starting_structure": "a calculated one from the Materials Project", "slab": {"atoms": 84, "thickness_A": 12.1, "surface_cell": {"a": 6.26, "b": 16.2, "gamma": 90.0}}}, "values": {"surface_energy_J_per_m2": 1.34, "work_function_eV": 4.39, "tensile_surface_stress_averaged_over_directions_N_per_m": 0.9, "outer_atoms_move_out_from_slab_middle_A": {"Mn": -0.14}, "moment_within_spheres_of_topmost_atoms_μB": {"Mn": 3.87}, "their_moment_within_spheres_in_the_crystal_μB": {"Mn": 3.77}}, "ground_state": {"method": "r²SCAN", "program": "dft", "energy_above_hull_meV_per_atom": 0, "magnetic_order": "ferrimagnetic"}, "notes_on_the_results": {"notes": ["The remaining notes are on the crystal's structure and ground state.", "Learned potentials relaxed some other structures of this formula and put them higher, and DFT didn't calculate them, so one may still be lower."]}, "run_times": {"this_property": ["The learned potential PET-OMat, first guess at the structure, which DFT may not use (14 atoms): 10 s on 4 vCPUs (Intel Xeon).", "The learned potential PET-OMat, screening and relaxations of candidate slabs, 3 runs (at most 96 atoms): from 91 s (1 face) to 4.8 min (14 faces) on 16 vCPUs, summing to 8.1 min.", "r²SCAN relaxation in a fixed cell, 4 runs (spin-polarised, cell with vacuum): from 70 s (28 atoms, 42 k-points, 5 steps) to 4.5 min (84 atoms, 18 k-points, 6 steps) on 16 vCPUs (AMD EPYC), summing to 11 min.", "r²SCAN single point, 7 runs (spin-polarised): from 65 s (14 atoms, 1,452 k-points) to 4.0 min (14 atoms, 1,188 k-points) on 16 vCPUs (AMD EPYC), summing to 14 min.", "r²SCAN single point (84 atoms, 36 k-points, spin-polarised, cell with vacuum): 20 min on 32 vCPUs (AMD EPYC).", "Together these used 19 vCPU-hours.", "These runs were for 4 cuts of its faces together."]}}